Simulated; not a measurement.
{"formula": "YPd9Al2", "space_group": "P4/mmm", "property": "relaxed structure and formation energy", "method": {"name": "r²SCAN", "program": "dft", "known_error": "On alloys and other crystals with few anions or none in our tests, it missed measured formation enthalpies by 0.05 eV per atom and volumes by 1.5% on average. Its competing phases and elements may have used any of our builds. Put on one zero, their energies agreed within 0.13 meV per atom in nine of ten, but about one magnetic run in fifty ended in another state."}, "notes": ["A learned potential took the relaxation's first steps, and DFT finished it. No distortion of lower symmetry was looked for, except any that an order of spins or orbitals brings, so the crystal may be unstable against one.", "The hull is built from a list of measured and predicted phases of these elements, in the same method. Most of those were relaxed by a learned potential and then loosely by DFT, which in a few left the potential's cell as it was.", "In our tests the cohesive energies of 22 transition metals missed by 0.4 eV per atom on average, and a compound carries its elements' errors in proportion.", "The states at the Fermi level are averaged over about 0.1 eV.", "A label such as Pd1 counts that element's sites, in the structure's order.", "The formation energy is relative to hcp Y (ferromagnetic in r²SCAN, unlike the real metal; the moments lower that metal by about 40 meV per Y atom), fcc Pd (ferromagnetic in r²SCAN, unlike the real metal; the moments lower that metal by about 10 meV per Pd atom) and fcc Al.", "Our list of phases has no other structure of this formula, so none was compared."], "structure": {"cell": {"a": 3.998, "c": 11.572}, "sites": [["Y", "1a", 0, 0, 0], ["Pd", "1c", 0.5, 0.5, 0], ["Pd", "2e", 0, 0.5, 0.5], ["Pd", "2h", 0.5, 0.5, 0.3402], ["Pd", "4i", 0, 0.5, 0.1837], ["Al", "2g", 0, 0, 0.342]], "relaxed_in": "r²SCAN", "before_relaxation": {"source": "a calculated one from the Alexandria database", "space_group": "P4/mmm", "cell": {"a": 4.016, "c": 11.79}, "sites": [["Y", "1a", 0, 0, 0], ["Pd", "1c", 0.5, 0.5, 0], ["Pd", "2e", 0, 0.5, 0.5], ["Pd", "2h", 0.5, 0.5, 0.3402], ["Pd", "4i", 0, 0.5, 0.1833], ["Al", "2g", 0, 0, 0.3429]]}}, "values": {"formation_energy_eV_per_atom": -0.687, "energy_above_hull_meV_per_atom": 42, "cohesive_energy_eV_per_atom": 4.7, "band_gap_eV": 0.0, "states_at_fermi_level_per_eV_per_atom": 0.63, "unenhanced_sommerfeld_coefficient_mJ_per_K2_per_mol_of_atoms": 1.48, "density_g_per_cm3": 9.88, "volume_Å3_per_atom": 15.41, "magnetic_order": "none", "dimensions_of_bonding": 3, "is_polar": false, "nearest_neighbours_Å": {"Pd–Pd": 2.7, "Pd–Al": 2.71, "Y–Pd": 2.83}, "neighbours": {"Y": "12 Pd (4 at 2.83 and 8 at 2.92 Å) [cuboctahedron]", "Pd1": "4 Y at 2.83 Å and 8 Pd at 2.92 Å [cuboctahedron]", "Pd2": "4 Al at 2.71 Å and 8 Pd (4 at 2.72 and 4 at 2.83 Å) [cuboctahedron]", "Pd3": "8 Pd (4 at 2.70 and 4 at 2.72 Å) and 4 Al at 2.83 Å [cuboctahedron]", "Pd4": "8 Pd (2 at 2.70, 4 at 2.83 and 2 at 2.92 Å), 2 Al at 2.71 Å and 2 Y at 2.92 Å [cuboctahedron]", "Al": "12 Pd (8 at 2.71 and 4 at 2.83 Å) [cuboctahedron]"}, "shortest_distances_of_other_pairs_Å": {"Al–Al": 3.66, "Y–Al": 3.96, "Y–Y": 4.0}, "lowest_mixture_of_other_formulas": [{"formula": "Pd13Al5", "space_group": "C2/m", "share_of_atoms": 0.5, "formation_energy_eV_per_atom": -0.714, "structure_is_by_analogy": true}, {"formula": "YPd3", "space_group": "Pm-3m", "share_of_atoms": 0.333, "formation_energy_eV_per_atom": -0.883, "structure_is_from": "the Materials Project"}, {"formula": "Pd5Al", "space_group": "Pnma", "share_of_atoms": 0.167, "formation_energy_eV_per_atom": -0.463, "structure_is_from": "the Materials Project"}], "energy_above_that_mixture_meV_per_atom": 42}, "notes_on_the_results": {"notes": ["The relaxed crystal is itself among the listed phases, one from Alexandria.", "No lower state came from starting with parallel spins."]}, "run_times": {"relaxation_and_ground_state": ["The learned potential PET-MAD, first guess at the structure, which DFT may not use (12 atoms): 11 s on 4 vCPUs (Intel Xeon).", "r²SCAN single point, 5 runs (12 atoms): from 13 s (243 k-points, light settings) to 33 s (243 k-points, spin-polarised, light settings) on 4 vCPUs (Intel Xeon), summing to 1.9 min.", "r²SCAN relaxation (12 atoms, 196 k-points, 6 steps): 12 s on 16 vCPUs (Intel Xeon).", "r²SCAN single point with band energies (12 atoms, 256 k-points, bands at 126 k-points): 16 s on 16 vCPUs (Intel Xeon).", "Together these used 16 vCPU-minutes."]}}